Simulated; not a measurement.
{"property": "migration barrier of a dopant or an impurity", "host": "Y2O3", "host_structure": "bixbyite", "guest": "Hf", "defect": "interstitial Hf", "charge": 4, "unpaired_electrons": 0, "choice_of_charge": "A rough first look in r²SCAN tried the charges +4, +3 and +2. This one was taken as the lowest of those over part of the gap. It needn't be the stable one at a given Fermi level.", "definition": "The highest point of the lowest path that was found on which the guest can travel without end in at least one direction, counted from the defect's lowest form (a form is a relaxed local minimum), at a fixed charge and spin. As for diffusion in equilibrium, the path needn't pass through that form, though a guest that starts there has to get out of it first. The guest may take a host atom's site while that atom stays beside it (within 3.3 Å for the lowest form, unless the path has a lower one, and about 4.7 Å on the way, or 0.3 Å more in the larger cell). It leaves out the energy to form the defect, and any trapping at others.", "method": "Plane-wave PAW DFT in our DFT code, on the host's r²SCAN lattice, with the supercell fixed and all atoms free. Forms were relaxed from many starts and joined by climbing-image elastic bands, in r²SCAN at 420 eV, in 80 sites with one mean-value k-point. The search then went on from its low forms and hops in 320 sites with the Γ point. In all it took 224 relaxations and 126 bands in r²SCAN. r²SCAN's barrier is from single points on the deciding structures, at 520 eV with one mean-value k-point. HSE06's adds to each of those the change from r²SCAN to HSE06 in the 80-site cell, where both relaxed the forms and the bands. HSE06 had no search of its own. The barrier has no spin polarisation. Single points at 420 eV, with the searches' k-points, then tested the lowest form and the highest saddle against r²SCAN's triplet and, if that lay under 2.5 eV above, against a start with opposite spins. Warnings about magnetism can come from those. A charged cell has a uniform background, and no correction, which would nearly cancel in a barrier. There is no zero-point, thermal, spin–orbit or added dispersion term.", "known_errors": "Against measured barriers of interstitials, r²SCAN missed 13 in covalent semiconductors, mostly silicon, by 0.11 eV on average (at worst 0.75 too low); 5 of H, Li and He in TiO₂, SnO₂ and In₂O₃ by 0.42 eV on average (at worst 1.15 too low); and 10 loosely measured ones, most in nitrides, by 0.43 eV on average (at worst 1.15 too low). HSE06 did about as well. None was of a halogen or in HfO₂, ZrO₂ or Al₂O₃, and a measured barrier can include trapping or be along a harder direction. The search can miss a lower form or path. A second one, with other random starts and twice the effort, moved 3 of 97 barriers by over 0.1 eV. VASP, on the same structures, came within 0.02 eV of 18 r²SCAN barriers of closed-shell defects in hosts with a gap, on average, and 0.11 at worst.", "doubts": ["Some of these results are doubtful; see the notes after them."], "migration_barrier_eV": {"r2SCAN": 1.76, "HSE06": 1.65}, "r2SCAN_barrier_is_for_travel": "in all three dimensions", "directions": {"about": "These are r²SCAN's as relaxed, and those by extent count from form A. Directions and planes are in the conventional cell, and stand for their equivalents, which together may span more dimensions than one path does. All but the lowest had a lighter search, and so are upper bounds.", "r2SCAN_barriers_by_extent_of_travel_eV": {"in all three dimensions": 1.77}}, "path": {"about": "Structures and energies here are r²SCAN's as relaxed, before the final single points, and energies count from form A. A letter stands for all of a form's copies by symmetry, and a hop may be taken either way. Up to five of the lowest forms are listed, with those on the path. Other atoms than those named may lie well off their sites.", "forms": {"A": {"r2SCAN_energy_eV": 0.0, "is": "Hf between the sites. Nearest to the guest are 6 O at 2.06 to 2.16 Å."}, "B": {"r2SCAN_energy_eV": 0.04, "is": "Hf 0.3 Å from a site of Y, with a displaced Y atom 2.9 Å from it. Nearest to the guest are 6 O at 1.98 to 2.26 Å."}, "C": {"r2SCAN_energy_eV": 0.22, "is": "Hf 0.5 Å from a site of Y, with a displaced Y atom 2.9 Å from it. Nearest to the guest are 3 O at 2.00 Å and 3 O at 2.29 Å."}, "D": {"r2SCAN_energy_eV": 0.55, "is": "Hf between the sites, with a displaced Y atom 3.1 Å from it. Nearest to the guest are 5 O at 2.01 to 2.13 Å."}, "E": {"r2SCAN_energy_eV": 0.56, "is": "Hf between the sites. Nearest to the guest are 6 O at 2.08 to 2.09 Å."}, "F": {"r2SCAN_energy_eV": 0.86, "is": "Hf between the sites. Nearest to the guest are 4 O at 1.96 to 2.01 Å and 2 O at 2.38 Å."}}, "hops": [{"hop": 1, "between": ["A", "D"], "largest_moves": "Y by 1.2 Å and Hf by 1.1 Å", "r2SCAN_energies_along_it_eV": [0.0, 0.24, 0.58, 0.94, 0.55]}, {"hop": 2, "between": ["F", "D"], "largest_moves": "Hf by 1.7 Å and Y by 1.6 Å", "r2SCAN_energies_along_it_eV": [0.86, 1.14, 1.61, 1.77, 1.43, 1.15, 0.68, 0.55], "is_the_highest": true}], "a_sequence_of_hops_that_repeats": [1, 2, 2, 1], "at_the_highest_saddle": "Nearest to the guest are 5 O at 1.97 to 2.16 Å."}, "r2SCAN_as_relaxed_by_sites_in_the_supercell_eV": {"80": 2.25, "320": 1.77, "80, for the larger cell's form and saddle": 2.14}, "structures": {"about": "The cells are the host's r²SCAN ones. The atoms are those within 4.5 Å of the guest, in Å from it, as r²SCAN relaxed them. The saddle needn't lie beside the lowest form.", "space_group": "Ia-3 (206)", "conventional_cell_ang": [[10.609, 0.0, 0.0], [0.0, 10.609, 0.0], [0.0, 0.0, 10.609]], "supercell_ang": [[-10.609, 10.609, 10.609], [10.609, -10.609, 10.609], [10.609, 10.609, -10.609]], "lowest_form": ["Hf 0.00 0.00 0.00", "O 0.04 0.09 2.06", "O 0.09 -2.06 -0.04", "O -2.06 0.04 -0.09", "O 2.15 -0.15 -0.13", "O -0.15 0.13 -2.15", "O 0.13 2.15 0.15", "Y -1.44 1.96 -1.61", "Y 1.61 -1.44 -1.96", "Y 1.96 1.61 1.44", "Y -1.69 -1.69 1.69", "O -2.84 -0.20 2.72", "O -2.72 -2.85 0.20", "O -0.20 -2.72 2.85", "O 2.67 0.17 -3.03", "O 3.03 2.67 -0.17", "O 0.17 3.03 -2.67", "Y -1.28 -3.57 -1.41", "Y -3.57 1.41 1.29", "Y 1.41 -1.28 3.57", "O 0.17 -2.76 -2.98", "O -2.76 2.98 -0.17", "O 2.98 0.17 2.76", "Y -3.96 -1.31 -1.06", "Y 1.06 -3.96 1.31", "Y -1.31 1.06 3.96", "Y 1.08 1.44 -4.05", "Y 1.44 4.05 -1.08", "Y 4.05 1.08 -1.44", "O -2.73 -2.29 -2.65", "O 2.65 -2.73 2.29", "O -2.29 2.65 2.73", "Y -1.28 -1.29 -4.06", "Y -1.29 4.06 1.28", "Y 4.06 -1.28 1.29"], "highest_saddle": ["Hf 0.00 0.00 0.00", "O -0.21 1.35 -1.41", "O -0.31 -1.47 1.36", "O 1.49 -0.92 -1.04", "O 1.52 1.07 0.88", "O -1.02 1.34 1.35", "O -2.53 -0.92 -0.90", "Y 1.06 -0.13 2.83", "Y 0.44 3.01 0.14", "Y -2.97 0.58 0.69", "Y 1.26 -2.85 0.33", "Y 0.85 0.18 -3.06", "O 2.51 -1.38 1.75", "Y 3.50 0.05 0.23", "O -0.40 -3.73 -0.77", "O -0.80 -1.22 -3.63", "O -3.33 1.88 -1.01", "Y -1.83 2.50 -2.55", "Y -1.73 -2.81 -2.38", "O -3.48 -1.14 1.86", "Y -1.84 -2.26 2.97", "O -0.31 -0.99 4.22", "O -0.78 4.11 -1.30"]}, "notes_on_the_results": {"doubts": ["r²SCAN's barrier changed by -0.49 eV from the smaller supercell to the larger, so it may not be converged in the cell's size.", "In r²SCAN a form with the displaced host atom further from the guest, or the host further rearranged, lies up to 0.4 eV below the lowest compact form. It isn't the zero here, so the barrier may be too low by that much, or the defect may break up before it travels."]}, "warnings_in_any_run_including_those_set_aside": {"cutoff_below_recommended": "The cutoff of 420 eV is below the recommended 500 eV.", "changed_orbitals": "An atom's p, d or f electrons moved to other orbitals or atoms between two SCF runs.", "lost_moment": "An atom or the cell lost its initial magnetic moment.", "changed_spin": "The magnetic moment of an atom or the cell changed by 0.1 Bohr magnetons between two SCF runs.", "neb_end_point": "The last end point is at least 0.144 eV higher than another geometry on the same side of the energy maximum, so the barrier from this end point is underestimated."}, "run_times": ["a first look at one charge, with several r²SCAN relaxations side by side, in our DFT code (81 atoms): 327 s on 16 vCPUs (AMD EPYC).", "a stretch of the search, which is many r²SCAN relaxations and elastic bands, in our DFT code, 4 runs (81 to 321 atoms): 56 to 6,373 s each on 16 vCPUs (AMD EPYC).", "r²SCAN single point, in our DFT code, 2 runs (81 atoms): 19 to 28 s each on 16 vCPUs (AMD EPYC).", "r²SCAN single point, at the higher cutoff and on the finer mesh, in our DFT code, 3 runs (321 atoms): 149 to 174 s each on 16 vCPUs (AMD EPYC).", "relaxations in r²SCAN and then in HSE06, in our DFT code, 2 runs (81 atoms): 77 to 82 s each on 16 vCPUs (AMD EPYC).", "elastic bands in r²SCAN and then in HSE06, with their ends' relaxations, in our DFT code (81 atoms): 478 s on 16 vCPUs (AMD EPYC).", "HSE06 single point, in our DFT code (81 atoms): 72 s on 16 vCPUs (AMD EPYC).", "r²SCAN single points that test a closed shell against spin-polarised states, in our DFT code, 3 runs (81 to 321 atoms): 39 to 399 s each on 16 vCPUs (AMD EPYC)."]}